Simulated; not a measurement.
{"material": "amorphous Al₄₈Si₃₉Y₁₃ oxide", "family": "silicate, aluminate and oxynitride glasses", "design": {"Al": 48, "Mg": 0, "Sr": 0, "La": 0, "Y": 13, "Sc": 0, "Ta": 0, "Ti": 0, "nitrogen": 0}, "nominal_atomic_percent": {"Al": 17.81, "Si": 14.47, "Y": 4.82, "O": 62.89}, "method": "A learned potential (a NEP fitted to r²SCAN) cooled 16 melts of about 400 atoms from 3616 K at 7 K/ps in LAMMPS. Anions were kept from pairing in the melts, and any percentage of N in the name is of the anions. The densities and neighbours are the potential's, at 300 K, over the 16 that stayed amorphous. The mean coordination counts the anions around a cation, which lie within 2.4 Å of Al, 2.1 Å of Si and 3 Å of Y. The neighbours are counted in the same way. The rest are means over small cells, which the potential quenched faster. r²SCAN in the DFT code relaxed the atoms without spin, in a cell whose volume the potential had set, and HSE06 was run on the result. A gap lies between a cell's highest filled and lowest empty levels at Γ, so tail and defect states count. The formation energy is from the elements' crystals and O₂ and N₂ molecules, with no correction. The quench is many orders of magnitude faster than any real melt's, and the glass has no hydrogen or pores, so a deposited film may be denser or lighter. This composition may crystallise or unmix when it is really melted.", "check_against_measurements": {"summary": "This method's density was compared with 56 measurements on bulk silicate, aluminate and oxynitride glasses, of which 23 were new after the potential's last refit. It was 4% low on average and 11% low at worst, in the only glass with Ta, and a change between two glasses was off by 3.7% (root mean square). Only one glass had Ti, and every one with nitrogen also had Mg, Sr, Sc, Y or La. The number density is the same quantity over the known mean mass, so it has the same errors. No deposited film was compared, and nor was any gap, formation energy or coordination number.", "properties": {"density": {"bar": "met", "least_change_taken_as_resolved": "8%"}, "number density": {"bar": "met", "least_change_taken_as_resolved": "8%"}}}, "density_g_per_cm3": {"mean": 2.948, "standard_error": 0.013}, "atoms_per_nm3": {"mean": 76.466, "standard_error": 0.334}, "mean_coordination": {"mean": 4.495, "standard_error": 0.012}, "formation_energy_ev_per_atom": {"mean": -3.126, "standard_error": 0.004}, "r2scan_gap_ev": {"mean": 4.576, "standard_error": 0.096}, "hse06_gap_ev": {"mean": 5.669, "standard_error": 0.104}, "each_glass_density_g_per_cm3": [2.958, 2.858, 2.915, 2.935, 2.989, 2.972, 2.924, 2.934, 3.05, 2.846, 2.913, 2.955, 2.997, 2.936, 2.977, 3.003], "neighbours": {"Al": {"O": {"number": 4.287, "distance_angstrom": 1.805}}, "Si": {"O": {"number": 4.015, "distance_angstrom": 1.633}}, "Y": {"O": {"number": 6.705, "distance_angstrom": 2.397}}}, "small_cells": {"asked": 6, "relaxed": 6, "with_hse06": 6, "whose_relaxation_ended_early": 0, "with_crystalline_order": 0}, "run_times": ["a learned potential's quench at 7 K/ps in LAMMPS, 4 melts to a run, 4 runs (399 to 401 atoms): 3,951 to 4,073 s each on 4 vCPUs (AMD EPYC).", "a learned potential's quench of 6 small cells in LAMMPS (81 atoms): 177 s on 4 vCPUs (AMD EPYC).", "r²SCAN relaxation, 6 runs (78 to 81 atoms): 36 to 70 s each on 16 vCPUs (Intel Xeon).", "r²SCAN single point, 6 runs (78 to 81 atoms): 6 to 13 s each on 16 vCPUs (Intel Xeon).", "HSE06 single point, 6 runs (78 to 81 atoms): 20 to 44 s each on 16 vCPUs (Intel Xeon)."]}